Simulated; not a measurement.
{"formula": "Li2YScSe4", "space_group": "P2/m", "property": "effective masses", "method": {"name": "r²SCAN without spin–orbit coupling or phonons, as the bare bands' conductivity masses, averaged over each edge's carriers at 300 K", "program": "The DFT code and BoltzTraP2 26.3.1", "known_error": "In our tests against HSE06 with spin–orbit coupling, r²SCAN's mean masses were 8% off for the electrons of 12 semiconductors and 13% off for the holes of nine, which were mostly too light."}, "notes": ["A carrier's mass is the harmonic mean over directions.", "The distance to the next band is the least at one k-point, among the states within 0.1 eV of the edge.", "Coordinates of k are in the reciprocal axes of the conventional cell.", "The remaining notes are on the crystal's structure and ground state.", "The gap in r²SCAN is typically 20 to 30% too narrow, by our tests."], "structure": {"cell": {"a": 6.841, "b": 3.963, "c": 6.867, "beta": 109.51}, "sites": [["Li", "1a", 0, 0, 0], ["Li", "1f", 0, 0.5, 0.5], ["Y", "1e", 0.5, 0.5, 0], ["Sc", "1g", 0.5, 0, 0.5], ["Se", "2m", 0.2506, 0, 0.7391], ["Se", "2n", 0.2568, 0.5, 0.263]], "relaxed_in": "r²SCAN", "starting_structure": "a calculated one from the Alexandria database"}, "values": {"electron_mass_mₑ": 0.63, "electron_masses_by_direction_mₑ": {"along b": 0.53, "along c": 0.58, "normal to the bc plane": 0.89}, "electron_density_of_states_mass_mₑ": 0.98, "effective_density_of_conduction_states_at_300_K_per_cm3": 2.4e+19, "conduction_bottom_at": "zone-boundary point k = (0.5, 0.5, −0.5)", "distance_to_the_next_conduction_band_eV": 0.06, "hole_mass_mₑ": 0.8, "hole_masses_by_direction_mₑ": {"at 2° from the normal to the bc plane": 0.51, "at 2° from c": 1.1, "along b": 1.2}, "hole_density_of_states_mass_mₑ": 2.5, "effective_density_of_valence_states_at_300_K_per_cm3": 9.9e+19, "valence_top_at": "near k = (0, 0.09, 0)", "distance_to_the_next_valence_band_eV": 0.0}, "ground_state": {"method": "r²SCAN", "program": "dft", "energy_above_hull_meV_per_atom": 10, "magnetic_order": "none"}, "run_times": {"this_property": ["r²SCAN single point with band energies, 2 runs (8 atoms, 54 k-points): 7 s (bands at 1 k-point) and 14 s (bands at 91 k-points) on 4 vCPUs (Intel Xeon).", "r²SCAN single point with band energies, 4 runs (8 atoms, 54 k-points): from 6 s (bands at 263 k-points) to 10 s (bands at 283 k-points) on 16 vCPUs (Intel Xeon), summing to 32 s.", "BoltzTraP2, band interpolation and Boltzmann transport (8 atoms, 5 bands, 605 irreducible k-points): 5 s on 4 vCPUs (AMD EPYC).", "Together these used 10 vCPU-minutes."]}}